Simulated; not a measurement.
{"formula": "IrIBr6", "space_group": "C2/m", "property": "optical response and colour of a metal", "method": {"name": "r²SCAN+rVV10", "program": "dft", "known_error": "In our tests on 21 metals, its reflectance near 633 nm missed the measured one by 4 percentage points in the median, but by 19 to 28 in copper, TiN and AuAl₂, and in an earlier test by 38 in VN."}, "notes": ["The spectrum is that of independent particles, without local fields or spin–orbit coupling. The free electrons' damping isn't calculated, but taken as 0.1 eV. The transitions between bands are smeared by 0.1 eV, and their lifetimes, which would smooth peaks and dips, are left out.", "A reflectance is a flat surface's at normal incidence, and the colour is that of its mirror reflection in daylight. They and ε are means over polarisations. The film is free-standing and has that mean ε, and the sunlight is AM1.5G. The sphere is far smaller than the wavelength, and a value for a range is a mean over photon energy. The dip is the lowest clear local minimum from 390 to 750 nm, and its place is only rough.", "Local fields would change ε most for light polarised perpendicular to its chains.", "The lowest plasmon is taken as the first energy at which ε₁ rises through zero with an ε₂ under 2, or under 5 if that zero is sharp. The strongest peak of energy loss can lie far higher."], "caution": "The crystal's structure or ground state is in some doubt; see the notes after the results.", "structure": {"cell": {"a": 6.146, "b": 11.037, "c": 8.071, "beta": 88.87}, "sites": [["Ir", "2a", 0, 0, 0], ["I", "2c", 0, 0, 0.5], ["Br", "4i", 0.2679, 0, 0.766], ["Br", "8j", 0.2108, 0.156, 0.1415]], "relaxed_in": "r²SCAN+rVV10", "starting_structure": "a calculated one from the Alexandria database"}, "values": {"unscreened_plasma_energy_of_free_electrons_eV": 1.75, "least_unscreened_plasma_energy_over_polarisations_eV": 1.05, "polarisation_of_plasmon_and_onset": "in the direction in which the crystal conducts best", "lowest_plasmon_eV": 1.32, "interband_onset_eV": null, "width_of_clear_window_above_plasmon_eV": 0.0, "reflectance_percent": {"450 nm": 17, "550 nm": 16, "633 nm": 21, "650 nm": 21}, "permittivity_at_633_nm": {"ε1": 4.1, "ε2": 4.9}, "dip_in_reflectance": {"wavelength_nm": 550, "reflectance_percent": 16}, "interband_ε2": {"0.5 eV": 7.1, "0.75 eV": 4.3, "1 eV": 3.4, "1.25 eV": 4.4, "1.5 eV": 2.4, "2 eV": 4.6, "3 eV": 4.1, "5 eV": 2.5}, "colour_CIELAB": {"L*": 49, "a*": 5, "b*": -1, "C*": 5}, "sunlight_absorbed_by_an_opaque_piece_percent": 76, "daylight_through_a_10_nm_film_percent": 71, "width_of_hyperbolic_range_eV": 0.42, "absorption_of_a_small_sphere_in_water_um2_per_um3": {"400 to 700 nm": 12, "700 to 1350 nm": 11}, "mean_interband_ε2_from_800_to_2500_nm": 4.0}, "ground_state": {"method": "r²SCAN+rVV10", "program": "dft", "energy_above_hull_meV_per_atom": 105, "magnetic_order": "none"}, "notes_on_the_results": {"notes": ["The free electrons' plasma energy is 1.75 eV (2.1 along b, 2.0 at 21° from c and 1.1 at 20° from a). The plasmon is given for light polarised in the direction in which the crystal conducts best. With the transitions between bands, the lowest plasmon lies at 1.32 eV, where that polarisation's ε₁ rises through zero and ε₂, with the free electrons' part, is 1.7.", "Up to 8 eV, the mean ε₂ of the transitions between bands has local peaks of 4.9 at 2.0 eV, 5.0 at 3.5 eV, 3.6 at 5.3 eV and 3.9 at 6.0 eV. For light polarised in the direction in which the crystal conducts best, the ε₂ of the transitions between bands is already over 1 at 0.3 eV, the lowest energy that is looked at, so no onset is given. It is over 1 at the plasmon, so no clear window, in which it would stay under 1, opens there.", "At 633 nm, by axis, ε is 2.2 + 3.9i at 41° from c, 2.7 + 1.6i along b and 7.2 + 9.3i at 40° from a. Depending on the polarisation, the reflectance runs from 10 to 36%, a contrast of 26 points.", "Between 0.5 and 5 eV, a small sphere of it in water absorbs with its most prominent peak at 3.96 eV, where its cross-section for each volume is 39 μm² per μm³ and ε is −1.3 + 4.1i for the polarisation that absorbs most. The sphere's plasmon needs ε₁ near −3.5 and a small ε₂.", "From 0.63 eV to 1.05 eV the crystal is hyperbolic: ε₁ is negative for one polarisation and positive for another, and in both larger in size than ε₂. The loss matters least at 0.76 eV, where ε is −8.2 + 6.4i along b and 6.5 + 5.0i at 30° from c. Its lower end is set by the positive ε₁, and just beyond it ε is 3.5 + 3.6i at 43° from a. Its upper end is set by the negative ε₁, and just beyond it ε is −2.6 + 2.6i along b.", "The remaining notes are on the crystal's structure and ground state.", "In our runs, under 1% of the halogen-rich crystals that began from a measured structure were metals without moments. So the real crystal may distort, split its valences or take moments, and have a gap, though HSE06 seldom opened one in such a metal's own structure."]}, "run_times": {"this_property": ["r²SCAN+rVV10 single point with independent-particle optics (8 atoms, 245 k-points, 117 bands, k·p interpolation between the k-points): 49 s on 16 vCPUs (Intel Xeon)."]}}